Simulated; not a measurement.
{"formula": "Sc5Co2Ir", "space_group": "I4/mcm", "property": "a calculation that gave no result", "of": {"calculation": "a Mössbauer calculation", "settings": {"element": "Ir"}}, "method": {"name": "a Mössbauer calculation, for the crystal as relaxed in r²SCAN", "program": "dft"}, "notes": ["The remaining notes are on the crystal's structure and ground state.", "r²SCAN puts the magnetic metals Cr, Fe and Co too low in energy beside many of their compounds, so one that has been made can seem unstable, most of all where that element is among its competing phases.", "r²SCAN can give a metal moments that are too large, or that the real one lacks, and can choose the wrong order."], "structure": {"cell": {"a": 6.577, "c": 13.615}, "sites": [["Sc", "4c", 0, 0, 0], ["Sc", "16l", 0.1785, 0.6785, 0.144], ["Co", "8h", 0.3846, 0.8846, 0], ["Ir", "4a", 0, 0, 0.25]], "relaxed_in": "r²SCAN", "starting_structure": "a calculated one from the Alexandria database"}, "ground_state": {"method": "r²SCAN", "program": "dft", "energy_above_hull_meV_per_atom": 66, "magnetic_order": "antiferromagnetic"}, "notes_on_the_results": {"notes": ["The electrons settled in another state when they were calculated again."]}, "run_times": {"this_calculation": ["r²SCAN single point with electric field gradients, 3 runs (32 atoms, 192 k-points, spin-polarised, 800 eV cutoff): 4.5 to 12 min each on 16 vCPUs (AMD EPYC), summing to 22 min."]}}